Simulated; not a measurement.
{"formula": "CrSnS3", "space_group": "P2_1/m", "property": "magnetic moments under pressure", "method": {"name": "r²SCAN+rVV10, from cells of slightly less and more volume with the shape and atoms relaxed, at 0 K", "program": "dft", "known_error": "In our tests of r²SCAN on three strongly magnetic metals, the net moment's fall with pressure was within 12% of the measured one in two of them, but three times too small in YFe₂, and in 29 crystals whose d ln m/d ln V was 1 or more, another meta-GGA found no magnetic order in half, and typically differed by a factor of two in the rest."}, "notes": ["Its molecules, chains or layers are only weakly bound to one another, so the modulus, and any slope per GPa, is rough.", "The values leave out spin–orbit coupling.", "The remaining notes are on the crystal's structure and ground state.", "r²SCAN+rVV10 can give a metal moments that are too large, or that the real one lacks, and can choose the wrong order."], "caution": "The crystal's structure or ground state is in some doubt; see the notes after the results.", "values": {"log_moment_slope_with_log_volume": 0.28, "hydrostatic_bulk_modulus_GPa": 35.8}, "structure": {"cell": {"a": 6.424, "b": 3.635, "c": 8.727, "beta": 91.22}, "sites": [["Cr", "2e", 0.0759, 0.25, 0.1663], ["Sn", "2e", 0.4256, 0.25, 0.794], ["S", "2e", 0.0618, 0.25, 0.6862], ["S", "2e", 0.3759, 0.25, 0.338], ["S", "2e", 0.7718, 0.25, 0.9905]], "relaxed_in": "r²SCAN+rVV10", "starting_structure": "a calculated one from the Alexandria database"}, "ground_state": {"method": "r²SCAN+rVV10", "program": "dft", "energy_above_hull_meV_per_atom": 76, "magnetic_order": "antiferromagnetic"}, "notes_on_the_results": {"notes": ["With 2% less and more volume (steps of 0.02 in ln V), and the shape and atoms relaxed, in the same magnetic order, the pressure changes by +0.81 and −0.62 GPa, which is a bulk modulus of 35.8 GPa. Each 1% of volume changes a by 0.11%, b by 0.13% and c by 0.76%, and the angles too.", "The integral of the spin density's size, which is 0.77 μB per atom, changes by −0.59% when squeezed and by +0.52% when stretched, so d ln m/d ln V is 0.28.", "The remaining notes are on the crystal's structure and ground state.", "The ground state's bands, in r²SCAN+rVV10, touch or overlap only slightly, and that functional can close a real gap."]}, "run_times": {"this_property": ["r²SCAN+rVV10 relaxation in a fixed cell, 7 runs (20 atoms, 216 k-points, spin-polarised): from 30 s (1 step) to 2.2 min (5 steps) on 16 vCPUs (Intel Xeon), summing to 9.7 min."]}}